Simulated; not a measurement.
{"formula": "AgIrF7", "space_group": "Pnma", "property": "band gap and magnetic moments under pressure", "method": {"name": "r²SCAN, from cells of slightly less and more volume with the shape and atoms relaxed, at 0 K", "program": "dft", "known_error": "In our tests of r²SCAN on nine mostly stiff crystals without moments, the gap's dE/d ln V was on average 1.0 eV from the measured one and its dE/dP 7 meV per GPa, though a soft crystal's error per GPa can be many times that, and those tests say nothing of a magnet's slopes."}, "notes": ["The slopes leave out spin–orbit coupling, which can change them.", "The remaining notes are on the crystal's structure and ground state.", "The magnetic orders were compared without spin–orbit coupling, which is strong on Ir, and can change which is lowest.", "r²SCAN can choose the wrong magnetic order, or give one to a crystal that really has none."], "caution": "Some of these results are doubtful; see the notes after them.", "values": {"gap_slope_with_pressure_meV_per_GPa": 68.5, "gap_slope_with_log_volume_eV": -1.24, "least_direct_gap_slope_with_log_volume_eV": -1.03, "log_moment_slope_with_log_volume": -0.15, "hydrostatic_bulk_modulus_GPa": 18.1}, "structure": {"cell": {"a": 7.891, "b": 7.078, "c": 10.386}, "sites": [["Ag", "4c", 0.1495, 0.25, 0.245], ["Ir", "4c", 0.3057, 0.25, 0.5587], ["F", "4c", 0.0208, 0.25, 0.0154], ["F", "4c", 0.0946, 0.25, 0.6318], ["F", "4c", 0.401, 0.25, 0.2039], ["F", "8d", 0.1189, 0.5657, 0.1793], ["F", "8d", 0.2352, 0.0674, 0.4365]], "relaxed_in": "r²SCAN", "starting_structure": "a measured one from the Crystallography Open Database"}, "ground_state": {"method": "r²SCAN", "program": "dft", "energy_above_hull_meV_per_atom": 7, "band_gap_eV": 0.2, "band_gap_with_spin_orbit_eV": 0.23, "magnetic_order": "antiferromagnetic"}, "notes_on_the_results": {"notes": ["With 1% less and more volume (steps of 0.01 in ln V), and the shape and atoms relaxed, in the same magnetic order, the pressure changes by +0.19 and −0.18 GPa, which is a bulk modulus of 18.1 GPa. Each 1% of volume changes a by 0.36%, b by 0.17% and c by 0.47%.", "The r²SCAN gap changes by +12 meV when squeezed and by −12 meV when stretched, so dE/d ln V is −1.24 eV and dE/dP is 68.5 meV per GPa.", "The least direct gap changes by +10 meV when squeezed and by −10 meV when stretched, so its dE/d ln V is −1.03 eV and its dE/dP is 56.7 meV per GPa.", "The integral of the spin density's size, which is 0.31 μB per atom, changes by +0.16% when squeezed and by −0.15% when stretched, so d ln m/d ln V is −0.15.", "Its elastic constants didn't settle whether the structure is mechanically stable, and these results are for it with its symmetry kept.", "The remaining notes are on the crystal's structure and ground state.", "The ground state's band edges weren't searched for again with spin–orbit coupling, so its gap with that may be too wide.", "Without a U, the gap in r²SCAN of a compound with moments on an open d shell can be several times too narrow."]}, "run_times": {"this_property": ["r²SCAN relaxation in a fixed cell, 8 runs (36 atoms, 72 k-points, spin-polarised): from 59 s (1 step) to 4.2 min (8 steps) on 16 vCPUs (AMD EPYC), summing to 22 min.", "r²SCAN single point with band energies, 3 runs (36 atoms, 72 k-points, bands at 74 k-points, spin-polarised): 1.8 to 2.0 min each on 16 vCPUs (AMD EPYC), summing to 5.8 min.", "Together these used 7.4 vCPU-hours."]}}